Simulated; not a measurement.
{"formula": "NH4La(SO4)2", "space_group": "P2_1/m", "property": "Raman spectrum", "method": {"name": "harmonic modes at Γ, from force constants, Born charges and Raman tensors by perturbation theory in r²SCAN, with Placzek's formula for a powder's areas at 532 nm and 300 K, off resonance", "program": "The DFT code, with our own scripts for the modes, their symmetries and their areas", "known_error": "In our tests on 40 insulators, half of 110 measured Raman lines were met within 1.4%, and nine in ten within 7%; none of those crystals had an imaginary mode at Γ."}, "notes": ["Strongest means of largest area. Widths aren't calculated, and a narrow line may stand taller.", "A mode whose frequency is imaginary or zero has no Raman strength.", "Only a few kinds of bond are examined in naming a mode's motion, so it may also stretch others.", "A negative frequency is an imaginary one.", "The remaining notes are on the crystal's structure and ground state.", "The gap in r²SCAN is typically 20 to 30% too narrow, by our tests."], "caution": "Some of these results are doubtful; see the notes after them.", "structure": {"cell": {"a": 7.118, "b": 5.442, "c": 9.283, "beta": 98.46}, "sites": [["N", "2e", 0.1899, 0.25, 0.2043], ["H", "2e", 0.182, 0.25, 0.3134], ["H", "2e", 0.3306, 0.25, 0.1886], ["H", "4f", 0.1221, 0.0982, 0.1571], ["La", "2e", 0.2992, 0.25, 0.726], ["S", "2e", 0.6943, 0.25, 0.0702], ["S", "2e", 0.7768, 0.25, 0.5675], ["O", "2e", 0.566, 0.25, 0.9316], ["O", "2e", 0.5866, 0.25, 0.1972], ["O", "2e", 0.5962, 0.25, 0.6276], ["O", "2e", 0.9364, 0.25, 0.6894], ["O", "4f", 0.1852, 0.5268, 0.9178], ["O", "4f", 0.2127, 0.5267, 0.521]], "relaxed_in": "r²SCAN", "starting_structure": "a calculated one from the Materials Project"}, "values": {"lines_allowed_by_symmetry": 48, "strongest_line_cm-1": null, "strongest_line_percent_of_area": null, "strongest_line_efficiency_1e-9_per_cm_per_sr": null, "total_efficiency_1e-9_per_cm_per_sr": null, "lines": [{"frequency_cm-1": -94, "symmetry": "Bg", "area_percent_of_strongest": null, "kinetic_energy_and_motion": "O 50%, H 47%"}, {"frequency_cm-1": 48, "symmetry": "Bg", "area_percent_of_strongest": null, "kinetic_energy_and_motion": "La 45%, O 43%"}, {"frequency_cm-1": 78, "symmetry": "Ag", "area_percent_of_strongest": null, "kinetic_energy_and_motion": "La 61%, O 24%"}, {"frequency_cm-1": 83, "symmetry": "Bg", "area_percent_of_strongest": null, "kinetic_energy_and_motion": "O 80%; turns SO₄ groups"}, {"frequency_cm-1": 88, "symmetry": "Bg", "area_percent_of_strongest": null, "kinetic_energy_and_motion": "O 72%; turns SO₄ groups"}, {"frequency_cm-1": 98, "symmetry": "Ag", "area_percent_of_strongest": null, "kinetic_energy_and_motion": "O 57%"}, {"frequency_cm-1": 113, "symmetry": "Ag", "area_percent_of_strongest": null, "kinetic_energy_and_motion": "O 56%, La 29%"}, {"frequency_cm-1": 117, "symmetry": "Bg", "area_percent_of_strongest": null, "kinetic_energy_and_motion": "O 46%, La 30%"}, {"frequency_cm-1": 134, "symmetry": "Ag", "area_percent_of_strongest": null, "kinetic_energy_and_motion": "N 38%, O 24%"}, {"frequency_cm-1": 137, "symmetry": "Bg", "area_percent_of_strongest": null, "kinetic_energy_and_motion": "O 57%, N 25%"}, {"frequency_cm-1": 139, "symmetry": "Bg", "area_percent_of_strongest": null, "kinetic_energy_and_motion": "O 50%, N 23%, H 20%"}, {"frequency_cm-1": 156, "symmetry": "Ag", "area_percent_of_strongest": null, "kinetic_energy_and_motion": "O 53%, N 19%, S 19%; shifts SO₄ groups"}, {"frequency_cm-1": 162, "symmetry": "Ag", "area_percent_of_strongest": null, "kinetic_energy_and_motion": "O 85%; turns SO₄ groups"}, {"frequency_cm-1": 183, "symmetry": "Ag", "area_percent_of_strongest": null, "kinetic_energy_and_motion": "O 62%, S 29%; shifts SO₄ groups"}, {"frequency_cm-1": 190, "symmetry": "Ag", "area_percent_of_strongest": null, "kinetic_energy_and_motion": "O 57%, La 25%, S 17%; shifts SO₄ groups"}, {"frequency_cm-1": 200, "symmetry": "Bg", "area_percent_of_strongest": null, "kinetic_energy_and_motion": "O 67%, N 15%"}, {"frequency_cm-1": 212, "symmetry": "Ag", "area_percent_of_strongest": null, "kinetic_energy_and_motion": "N 39%, O 23%, La 18%"}, {"frequency_cm-1": 214, "symmetry": "Bg", "area_percent_of_strongest": null, "kinetic_energy_and_motion": "O 58%, H 21%"}, {"frequency_cm-1": 227, "symmetry": "Ag", "area_percent_of_strongest": null, "kinetic_energy_and_motion": "La 31%, O 31%, N 24%"}, {"frequency_cm-1": 247, "symmetry": "Bg", "area_percent_of_strongest": null, "kinetic_energy_and_motion": "H 80%, O 18%; turns NH₄ groups"}, {"frequency_cm-1": 320, "symmetry": "Ag", "area_percent_of_strongest": null, "kinetic_energy_and_motion": "H 93%; turns NH₄ groups"}, {"frequency_cm-1": 429, "symmetry": "Ag", "area_percent_of_strongest": null, "kinetic_energy_and_motion": "O 98%; bends SO₄ groups"}, {"frequency_cm-1": 441, "symmetry": "Ag", "area_percent_of_strongest": null, "kinetic_energy_and_motion": "O 98%; bends SO₄ groups"}, {"frequency_cm-1": 446, "symmetry": "Bg", "area_percent_of_strongest": null, "kinetic_energy_and_motion": "O 100%; bends SO₄ groups"}, {"frequency_cm-1": 453, "symmetry": "Bg", "area_percent_of_strongest": null, "kinetic_energy_and_motion": "O 100%; bends SO₄ groups"}, {"frequency_cm-1": 596, "symmetry": "Ag", "area_percent_of_strongest": null, "kinetic_energy_and_motion": "O 75%, S 25%; bends SO₄ groups"}, {"frequency_cm-1": 607, "symmetry": "Bg", "area_percent_of_strongest": null, "kinetic_energy_and_motion": "O 77%, S 23%; bends SO₄ groups"}, {"frequency_cm-1": 611, "symmetry": "Ag", "area_percent_of_strongest": null, "kinetic_energy_and_motion": "O 79%, S 21%; bends SO₄ groups"}, {"frequency_cm-1": 620, "symmetry": "Ag", "area_percent_of_strongest": null, "kinetic_energy_and_motion": "O 76%, S 23%; bends SO₄ groups"}, {"frequency_cm-1": 621, "symmetry": "Bg", "area_percent_of_strongest": null, "kinetic_energy_and_motion": "O 73%, S 26%; bends SO₄ groups"}, {"frequency_cm-1": 639, "symmetry": "Ag", "area_percent_of_strongest": null, "kinetic_energy_and_motion": "O 78%, S 21%; bends SO₄ groups"}, {"frequency_cm-1": 987, "symmetry": "Ag", "area_percent_of_strongest": null, "kinetic_energy_and_motion": "O 96%; stretches S–O symmetrically"}, {"frequency_cm-1": 1036, "symmetry": "Ag", "area_percent_of_strongest": null, "kinetic_energy_and_motion": "O 97%; stretches S–O symmetrically"}, {"frequency_cm-1": 1063, "symmetry": "Ag", "area_percent_of_strongest": null, "kinetic_energy_and_motion": "O 61%, S 38%; stretches S–O antisymmetrically"}, {"frequency_cm-1": 1105, "symmetry": "Bg", "area_percent_of_strongest": null, "kinetic_energy_and_motion": "O 55%, S 44%; stretches S–O antisymmetrically"}, {"frequency_cm-1": 1105, "symmetry": "Ag", "area_percent_of_strongest": null, "kinetic_energy_and_motion": "O 56%, S 44%; stretches S–O antisymmetrically"}, {"frequency_cm-1": 1109, "symmetry": "Ag", "area_percent_of_strongest": null, "kinetic_energy_and_motion": "O 56%, S 44%; stretches S–O antisymmetrically"}, {"frequency_cm-1": 1114, "symmetry": "Bg", "area_percent_of_strongest": null, "kinetic_energy_and_motion": "O 54%, S 46%; stretches S–O antisymmetrically"}, {"frequency_cm-1": 1163, "symmetry": "Ag", "area_percent_of_strongest": null, "kinetic_energy_and_motion": "O 56%, S 44%; stretches S–O antisymmetrically"}, {"frequency_cm-1": 1440, "symmetry": "Ag", "area_percent_of_strongest": null, "kinetic_energy_and_motion": "H 86%; bends NH₄ groups"}, {"frequency_cm-1": 1454, "symmetry": "Bg", "area_percent_of_strongest": null, "kinetic_energy_and_motion": "H 86%; bends NH₄ groups"}, {"frequency_cm-1": 1484, "symmetry": "Ag", "area_percent_of_strongest": null, "kinetic_energy_and_motion": "H 86%; bends NH₄ groups"}, {"frequency_cm-1": 1694, "symmetry": "Bg", "area_percent_of_strongest": null, "kinetic_energy_and_motion": "H 100%; bends NH₄ groups"}, {"frequency_cm-1": 1729, "symmetry": "Ag", "area_percent_of_strongest": null, "kinetic_energy_and_motion": "H 100%; bends NH₄ groups"}, {"frequency_cm-1": 3201, "symmetry": "Ag", "area_percent_of_strongest": null, "kinetic_energy_and_motion": "H 94%; stretches N–H"}, {"frequency_cm-1": 3397, "symmetry": "Ag", "area_percent_of_strongest": null, "kinetic_energy_and_motion": "H 97%; stretches N–H"}, {"frequency_cm-1": 3462, "symmetry": "Bg", "area_percent_of_strongest": null, "kinetic_energy_and_motion": "H 92%; stretches N–H antisymmetrically"}, {"frequency_cm-1": 3466, "symmetry": "Ag", "area_percent_of_strongest": null, "kinetic_energy_and_motion": "H 92%; stretches N–H antisymmetrically"}], "optical_modes_by_where_symmetry_allows_them": {"Raman": "29Ag + 19Bg", "infrared": "18Au + 27Bu"}, "mean_electronic_permittivity": 2.7}, "ground_state": {"method": "r²SCAN", "program": "dft", "energy_above_hull_meV_per_atom": 0, "magnetic_order": "none"}, "notes_on_the_results": {"notes": ["Its lines under 50 cm⁻¹ aren't counted among the strongest, in the shares or in the efficiencies. They lie close to the laser's own line, and their areas go nearly as the inverse square of an unsure frequency. As calculated, and in percent of the strongest line above 50 cm⁻¹, the area is 9 at 48 cm⁻¹.", "By the unsettled areas, the line of largest area above 50 cm⁻¹, at 1105 cm⁻¹ and of symmetry Ag, has an efficiency of 34.9 × 10⁻⁹ per cm and steradian, and 9% of the area of all the lines above 50 cm⁻¹. Together, they have 399 × 10⁻⁹ per cm and steradian.", "The line at 1036 cm⁻¹ is 97% as strong as the strongest, so a small error could make them change places.", "A spectrum might not resolve the strongest and the line at 1104.5 cm⁻¹. As one line, they would have an efficiency of 64.8 × 10⁻⁹ per cm and steradian, but only vibrations that symmetry makes equal count as one line here.", "No strongest line or area counts as a value, since the structure is unstable as calculated.", "In the vibration at 1105 cm⁻¹, with the largest move of an atom taken as 0.1 Å, the first-order changes of length include −0.09 to +0.17 Å for S–O (1.46 to 1.50 Å long, and changing most at 1.47) and −0.10 to +0.05 Å for La–O (2.42 to 2.90 Å long, and changing most at 2.42).", "For the three strongest lines above 50 cm⁻¹ by the unsettled areas, the sites with at least 15% of the kinetic energy are: S2 (41%), O3 (33%) and O6 (18%) in the Ag line at 1105 cm⁻¹; O6 (41%), O4 (35%) and O3 (19%) in the Ag line at 1036 cm⁻¹; O5 (40%), O2 (40%) and O1 (15%) in the Ag line at 987 cm⁻¹. An element's sites are numbered in the structure's order.", "An imaginary frequency means that in r²SCAN the crystal would distort along that vibration. Moving the atoms along the vibration at 104i cm⁻¹ would lower the space group to P2_1.", "An imaginary mode, Au at 104i cm⁻¹, isn't Raman-active, and so isn't among the lines.", "Its harmonic spectrum, by frozen waves, has a mode of 106i cm⁻¹ at Γ, so the crystal may distort at 0 K, and all of this is for the undistorted structure."]}, "run_times": {"this_property": ["r²SCAN DFPT Γ-point phonons, permittivity and Born charges with their ground state (32 atoms, 36 k-points, further k-points of its own for the field's response): 71 s on 16 vCPUs (AMD EPYC).", "r²SCAN DFPT Raman tensors and χ⁽²⁾ with their ground state (32 atoms, 18 k-points, further k-points of its own for the field's response): 62 s on 16 vCPUs (Intel Xeon).", "Together these used 35 vCPU-minutes."]}}